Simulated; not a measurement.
{"series": "Ions by the loss of F from MFCl, in the gas", "what_changes": "the central atom, M", "about": "These values are gathered from the members' own records, and the series may have further members that aren't given here. A pair of members is compared in the methods that have both. The methods disagree on it if two put it in opposite orders, each by more than any stated margin, and it's otherwise too close to tell if one is within that margin. Signs are counted likewise. A percentage is null where the mean size is within the margin. Agreement between methods doesn't show that they're right.", "quantities": [{"quantity": "the threshold at 0 K of dissociative attachment, with the electron on what is lost, in eV", "methods_and_checks": ["A threshold is the least energy that an electron has to bring for the parts at rest, with no barrier or resonance calculated, and a negative one means that the step gives out energy. Single points in PySCF, in a triple-zeta basis with diffuse functions (quadruple zeta for CCSD(T)), on ωB97X-D3(BJ) structures, with a shared spin–orbit shift and, unless the value is vertical, zero-point energy. A member may never have been made. Each ion has the lowest form that any start reached. Other isomers weren't searched for, and may lie lower. Thresholds of attachment aren't checked against measurements."], "members": [{"member": "e⁻ + MgFCl → MgCl + F⁻", "ωB97M-V": 2.66, "PBE0-D3(BJ)": 2.5, "r²SCAN-D4": 2.57, "B2GP-PLYP-D3(BJ)": 2.56, "CCSD(T)": 2.7}, {"member": "e⁻ + TiFCl → TiCl + F⁻", "ωB97M-V": 3.05, "PBE0-D3(BJ)": 3.02, "r²SCAN-D4": 3.11, "B2GP-PLYP-D3(BJ)": 3.07, "CCSD(T)": 3.21}, {"member": "e⁻ + ZrFCl → ZrCl + F⁻", "note": "The doublet of ZrCl lies too close to its quartet to be sure of its spin.", "ωB97M-V": 3.5, "PBE0-D3(BJ)": 3.43, "r²SCAN-D4": 3.47, "B2GP-PLYP-D3(BJ)": 3.54, "CCSD(T)": 3.61}, {"member": "e⁻ + HfFCl → HfCl + F⁻", "note": "In the reference determinant of CCSD(T), HfFCl is a mixture of spins (⟨S²⟩ is 0.48, against 0.00 for a pure singlet), which makes CCSD(T) less sure. In the reference determinant of B2GP-PLYP-D3(BJ), HfCl is a mixture of spins (⟨S²⟩ is 0.90, against 0.75 for a pure doublet), which makes B2GP-PLYP-D3(BJ) less sure.", "ωB97M-V": 3.48, "PBE0-D3(BJ)": 3.53, "r²SCAN-D4": 3.7, "B2GP-PLYP-D3(BJ)": 3.49, "CCSD(T)": 3.45}, {"member": "e⁻ + NbFCl → NbCl + F⁻", "ωB97M-V": 3.1, "PBE0-D3(BJ)": 3.06, "r²SCAN-D4": 3.13, "B2GP-PLYP-D3(BJ)": 3.17, "CCSD(T)": 3.23}, {"member": "e⁻ + TaFCl → TaCl + F⁻", "note": "The methods disagree on the spin of TaCl: the quintet is lower in PBE0-D3(BJ) and r²SCAN-D4, by up to 0.22 eV. The relaxed TaCl is taken as the triplet in every method. The spin–orbit shift, which is only rough for a transition metal's ions, is 0.40 eV for this value. Its own record has more doubts.", "ωB97M-V": 3.11, "PBE0-D3(BJ)": 3.5, "r²SCAN-D4": 3.7, "B2GP-PLYP-D3(BJ)": 3.31, "CCSD(T)": 3.23}, {"member": "e⁻ + MoFCl → MoCl + F⁻", "ωB97M-V": 1.77, "PBE0-D3(BJ)": 1.74, "r²SCAN-D4": 1.84, "B2GP-PLYP-D3(BJ)": 1.75, "CCSD(T)": 1.76}, {"member": "e⁻ + WFCl → WCl + F⁻", "note": "The methods disagree on the spin of WFCl: the quintet is lower in PBE0-D3(BJ) and r²SCAN-D4, by up to 0.44 eV. The relaxed WFCl is taken as the triplet in every method. The methods disagree on the spin of WFCl: the singlet is lower in r²SCAN-D4, by up to 0.13 eV. The relaxed WFCl is taken as the triplet in every method. Its own record has more doubts.", "ωB97M-V": 2.9, "PBE0-D3(BJ)": 2.42, "r²SCAN-D4": 2.37, "B2GP-PLYP-D3(BJ)": 2.8, "CCSD(T)": 2.68}, {"member": "e⁻ + RuFCl → RuCl + F⁻", "ωB97M-V": 1.39, "PBE0-D3(BJ)": 1.59, "r²SCAN-D4": 1.84, "B2GP-PLYP-D3(BJ)": 1.48, "CCSD(T)": 1.65}, {"member": "e⁻ + CoFCl → CoCl + F⁻", "note": "In the reference determinant of CCSD(T), CoCl is a mixture of spins (⟨S²⟩ is 2.62, against 2.00 for a pure triplet), which makes CCSD(T) and B2GP-PLYP-D3(BJ) less sure. In B2GP-PLYP-D3(BJ), CoCl slid away from the electronic state that it started in.", "ωB97M-V": 1.63, "PBE0-D3(BJ)": 1.8, "r²SCAN-D4": 1.78, "B2GP-PLYP-D3(BJ)": 2.13, "CCSD(T)": 1.98}, {"member": "e⁻ + RhFCl → RhCl + F⁻", "ωB97M-V": 0.59, "PBE0-D3(BJ)": 0.73, "r²SCAN-D4": 0.94, "B2GP-PLYP-D3(BJ)": 0.54, "CCSD(T)": 0.71}, {"member": "e⁻ + IrFCl → IrCl + F⁻", "ωB97M-V": 1.29, "PBE0-D3(BJ)": 1.38, "r²SCAN-D4": 1.59, "B2GP-PLYP-D3(BJ)": 1.23, "CCSD(T)": 1.34}, {"member": "e⁻ + NiFCl → NiCl + F⁻", "note": "In the reference determinant of B2GP-PLYP-D3(BJ), NiCl is a mixture of spins (⟨S²⟩ is 1.59, against 0.75 for a pure doublet), which makes B2GP-PLYP-D3(BJ) less sure. In ωB97M-V and B2GP-PLYP-D3(BJ), NiCl slid away from the electronic state that it started in.", "ωB97M-V": 1.28, "PBE0-D3(BJ)": 1.46, "r²SCAN-D4": 1.82, "B2GP-PLYP-D3(BJ)": 1.87, "CCSD(T)": 1.54}, {"member": "e⁻ + CuFCl → CuCl + F⁻", "note": "In r²SCAN-D4, CuFCl slid away from the electronic state that it started in.", "ωB97M-V": -0.03, "PBE0-D3(BJ)": 0.12, "r²SCAN-D4": 0.52, "B2GP-PLYP-D3(BJ)": -0.52, "CCSD(T)": 0.0}, {"member": "e⁻ + ZnFCl → ZnCl + F⁻", "ωB97M-V": 1.82, "PBE0-D3(BJ)": 1.77, "r²SCAN-D4": 1.83, "B2GP-PLYP-D3(BJ)": 1.76, "CCSD(T)": 1.94}, {"member": "e⁻ + BFCl → BCl + F⁻", "ωB97M-V": 1.96, "PBE0-D3(BJ)": 2.36, "r²SCAN-D4": 2.49, "B2GP-PLYP-D3(BJ)": 2.12, "CCSD(T)": 1.9}, {"member": "e⁻ + AlFCl → AlCl + F⁻", "ωB97M-V": 1.09, "PBE0-D3(BJ)": 1.38, "r²SCAN-D4": 1.62, "B2GP-PLYP-D3(BJ)": 1.28, "CCSD(T)": 1.29}, {"member": "e⁻ + GaFCl → GaCl + F⁻", "ωB97M-V": -0.33, "PBE0-D3(BJ)": -0.17, "r²SCAN-D4": -0.02, "B2GP-PLYP-D3(BJ)": -0.27, "CCSD(T)": -0.27}, {"member": "e⁻ + InFCl → InCl + F⁻", "ωB97M-V": -0.63, "PBE0-D3(BJ)": -0.56, "r²SCAN-D4": -0.4, "B2GP-PLYP-D3(BJ)": -0.76, "CCSD(T)": -0.69}, {"member": "e⁻ + CFCl → CCl + F⁻", "ωB97M-V": 1.69, "PBE0-D3(BJ)": 1.67, "r²SCAN-D4": 1.65, "B2GP-PLYP-D3(BJ)": 1.49, "CCSD(T)": 1.56}, {"member": "e⁻ + SiFCl → SiCl + F⁻", "ωB97M-V": 3.07, "PBE0-D3(BJ)": 2.91, "r²SCAN-D4": 2.96, "B2GP-PLYP-D3(BJ)": 2.92, "CCSD(T)": 3.0}, {"member": "e⁻ + GeFCl → GeCl + F⁻", "ωB97M-V": 2.1, "PBE0-D3(BJ)": 2.08, "r²SCAN-D4": 2.16, "B2GP-PLYP-D3(BJ)": 2.07, "CCSD(T)": 2.1}, {"member": "e⁻ + SnFCl → SnCl + F⁻", "ωB97M-V": 1.74, "PBE0-D3(BJ)": 1.74, "r²SCAN-D4": 1.83, "B2GP-PLYP-D3(BJ)": 1.71, "CCSD(T)": 1.77}, {"member": "e⁻ + PFCl → PCl + F⁻", "ωB97M-V": 1.59, "PBE0-D3(BJ)": 1.53, "r²SCAN-D4": 1.55, "B2GP-PLYP-D3(BJ)": 1.42, "CCSD(T)": 1.44}, {"member": "e⁻ + AsFCl → AsCl + F⁻", "ωB97M-V": 1.05, "PBE0-D3(BJ)": 1.06, "r²SCAN-D4": 1.11, "B2GP-PLYP-D3(BJ)": 0.97, "CCSD(T)": 0.99}, {"member": "e⁻ + SbFCl → SbCl + F⁻", "ωB97M-V": 1.02, "PBE0-D3(BJ)": 1.03, "r²SCAN-D4": 1.1, "B2GP-PLYP-D3(BJ)": 0.97, "CCSD(T)": 1.01}, {"member": "e⁻ + SFCl → SCl + F⁻", "ωB97M-V": 0.25, "PBE0-D3(BJ)": 0.21, "r²SCAN-D4": 0.21, "B2GP-PLYP-D3(BJ)": 0.05, "CCSD(T)": 0.14}], "agreement": {"margin": 0.05, "all methods": {"on_each_member's_sign": {"agree": 24, "disagree": 1, "too_close_to_tell": 2}, "on_each_pair's_order": {"agree": 305, "disagree": 23, "too_close_to_tell": 23}}, "PBE0-D3(BJ) against ωB97M-V": {"on_each_member's_sign": {"agree": 26, "disagree": 0, "too_close_to_tell": 1}, "on_each_pair's_order": {"agree": 327, "disagree": 7, "too_close_to_tell": 17}, "mean_difference": 0.0426, "mean_absolute_difference_as_percent_of_the_mean_size": 7.2, "mean_absolute_difference_in_changes_between_members_as_percent_of_their_mean_size": 14.6}, "r²SCAN-D4 against ωB97M-V": {"on_each_member's_sign": {"agree": 25, "disagree": 0, "too_close_to_tell": 2}, "on_each_pair's_order": {"agree": 311, "disagree": 12, "too_close_to_tell": 28}, "mean_difference": 0.16, "mean_absolute_difference_as_percent_of_the_mean_size": 12.7, "mean_absolute_difference_in_changes_between_members_as_percent_of_their_mean_size": 22.1}, "B2GP-PLYP-D3(BJ) against ωB97M-V": {"on_each_member's_sign": {"agree": 25, "disagree": 0, "too_close_to_tell": 2}, "on_each_pair's_order": {"agree": 320, "disagree": 13, "too_close_to_tell": 18}, "mean_difference": 0.00037, "mean_absolute_difference_as_percent_of_the_mean_size": 8.0, "mean_absolute_difference_in_changes_between_members_as_percent_of_their_mean_size": 16.5}, "CCSD(T) against ωB97M-V": {"on_each_member's_sign": {"agree": 26, "disagree": 0, "too_close_to_tell": 1}, "on_each_pair's_order": {"agree": 325, "disagree": 7, "too_close_to_tell": 19}, "mean_difference": 0.0419, "mean_absolute_difference_as_percent_of_the_mean_size": 6.1, "mean_absolute_difference_in_changes_between_members_as_percent_of_their_mean_size": 11.7}}}, {"quantity": "the threshold at 0 K of dissociative ionisation, in eV", "methods_and_checks": ["A threshold is the least energy that an electron has to bring for the parts at rest, with no barrier or resonance calculated, and a negative one means that the step gives out energy. Single points in PySCF, in a triple-zeta basis with diffuse functions (quadruple zeta for CCSD(T)), on ωB97X-D3(BJ) structures, with a shared spin–orbit shift and, unless the value is vertical, zero-point energy. A member may never have been made. Each ion has the lowest form that any start reached. Other isomers weren't searched for, and may lie lower. The check that follows covers only the members that are marked as within it. On 16 measured thresholds of dissociative ionisation (of halomethanes, three hydrides and three carbonyls), ωB97M-V is off by a mean of 0.25 eV (2.1%), which passes the limit of 3% that was set beforehand, as do its trends."], "members": [{"member": "e⁻ + MgFCl → MgCl⁺ + F + 2 e⁻", "ωB97M-V": 13.62, "PBE0-D3(BJ)": 13.54, "r²SCAN-D4": 13.64, "B2GP-PLYP-D3(BJ)": 13.67, "CCSD(T)": 13.74}, {"member": "e⁻ + TiFCl → TiCl⁺ + F + 2 e⁻", "ωB97M-V": 13.29, "PBE0-D3(BJ)": 13.29, "r²SCAN-D4": 13.58, "B2GP-PLYP-D3(BJ)": 13.38, "CCSD(T)": 13.55}, {"member": "e⁻ + ZrFCl → ZrCl⁺ + F + 2 e⁻", "ωB97M-V": 13.35, "PBE0-D3(BJ)": 13.28, "r²SCAN-D4": 13.43, "B2GP-PLYP-D3(BJ)": 13.35, "CCSD(T)": 13.43}, {"member": "e⁻ + HfFCl → HfCl⁺ + F + 2 e⁻", "note": "In the reference determinant of CCSD(T), HfFCl is a mixture of spins (⟨S²⟩ is 0.48, against 0.00 for a pure singlet), which makes CCSD(T) less sure. In ωB97M-V, HfCl⁺ is a mixture of spins (⟨S²⟩ is 0.39, against 0.00 for a pure singlet), and no energy is corrected for that.", "ωB97M-V": 13.8, "PBE0-D3(BJ)": 13.67, "r²SCAN-D4": 13.81, "B2GP-PLYP-D3(BJ)": 13.82, "CCSD(T)": 13.87}, {"member": "e⁻ + NbFCl → NbCl⁺ + F + 2 e⁻", "ωB97M-V": 13.6, "PBE0-D3(BJ)": 13.54, "r²SCAN-D4": 13.72, "B2GP-PLYP-D3(BJ)": 13.63, "CCSD(T)": 13.71}, {"member": "e⁻ + TaFCl → TaCl⁺ + F + 2 e⁻", "note": "The doublet of TaFCl lies too close to its quartet to be sure of its spin.", "ωB97M-V": 14.06, "PBE0-D3(BJ)": 13.99, "r²SCAN-D4": 14.15, "B2GP-PLYP-D3(BJ)": 14.09, "CCSD(T)": 14.12}, {"member": "e⁻ + MoFCl → MoCl⁺ + F + 2 e⁻", "ωB97M-V": 13.1, "PBE0-D3(BJ)": 13.1, "r²SCAN-D4": 13.43, "B2GP-PLYP-D3(BJ)": 13.13, "CCSD(T)": 13.24}, {"member": "e⁻ + WFCl → WCl⁺ + F + 2 e⁻", "note": "The methods disagree on the spin of WFCl: the quintet is lower in PBE0-D3(BJ) and r²SCAN-D4, by up to 0.44 eV. The relaxed WFCl is taken as the triplet in every method. The methods disagree on the spin of WFCl: the singlet is lower in r²SCAN-D4, by up to 0.13 eV. The relaxed WFCl is taken as the triplet in every method.", "ωB97M-V": 14.15, "PBE0-D3(BJ)": 13.62, "r²SCAN-D4": 13.64, "B2GP-PLYP-D3(BJ)": 14.0, "CCSD(T)": 13.93}, {"member": "e⁻ + RuFCl → RuCl⁺ + F + 2 e⁻", "ωB97M-V": 13.02, "PBE0-D3(BJ)": 12.96, "r²SCAN-D4": 13.18, "B2GP-PLYP-D3(BJ)": 13.01, "CCSD(T)": 13.11}, {"member": "e⁻ + CoFCl → CoCl⁺ + F + 2 e⁻", "ωB97M-V": 13.71, "PBE0-D3(BJ)": 13.61, "r²SCAN-D4": 13.76, "B2GP-PLYP-D3(BJ)": 13.74, "CCSD(T)": 13.87}, {"member": "e⁻ + RhFCl → RhCl⁺ + F + 2 e⁻", "ωB97M-V": 12.94, "PBE0-D3(BJ)": 12.86, "r²SCAN-D4": 13.0, "B2GP-PLYP-D3(BJ)": 12.94, "CCSD(T)": 13.0}, {"member": "e⁻ + IrFCl → IrCl⁺ + F + 2 e⁻", "ωB97M-V": 13.65, "PBE0-D3(BJ)": 13.56, "r²SCAN-D4": 13.93, "B2GP-PLYP-D3(BJ)": 13.68, "CCSD(T)": 13.72}, {"member": "e⁻ + NiFCl → NiCl⁺ + F + 2 e⁻", "ωB97M-V": 13.83, "PBE0-D3(BJ)": 13.73, "r²SCAN-D4": 13.92, "B2GP-PLYP-D3(BJ)": 13.93, "CCSD(T)": 14.05}, {"member": "e⁻ + CuFCl → CuCl⁺ + F + 2 e⁻", "note": "In r²SCAN-D4, CuFCl slid away from the electronic state that it started in.", "ωB97M-V": 13.35, "PBE0-D3(BJ)": 13.29, "r²SCAN-D4": 13.64, "B2GP-PLYP-D3(BJ)": 12.96, "CCSD(T)": 13.48}, {"member": "e⁻ + ZnFCl → ZnCl⁺ + F + 2 e⁻", "ωB97M-V": 14.03, "PBE0-D3(BJ)": 13.96, "r²SCAN-D4": 14.25, "B2GP-PLYP-D3(BJ)": 14.04, "CCSD(T)": 14.15}, {"member": "e⁻ + BFCl → BCl⁺ + F + 2 e⁻", "ωB97M-V": 15.23, "PBE0-D3(BJ)": 15.29, "r²SCAN-D4": 15.32, "B2GP-PLYP-D3(BJ)": 15.21, "CCSD(T)": 15.24}, {"member": "e⁻ + AlFCl → AlCl⁺ + F + 2 e⁻", "ωB97M-V": 13.71, "PBE0-D3(BJ)": 13.73, "r²SCAN-D4": 13.88, "B2GP-PLYP-D3(BJ)": 13.77, "CCSD(T)": 13.88}, {"member": "e⁻ + GaFCl → GaCl⁺ + F + 2 e⁻", "ωB97M-V": 12.93, "PBE0-D3(BJ)": 12.87, "r²SCAN-D4": 13.1, "B2GP-PLYP-D3(BJ)": 12.93, "CCSD(T)": 13.01}, {"member": "e⁻ + CFCl → CCl⁺ + F + 2 e⁻", "note": "It's within the check.", "ωB97M-V": 13.81, "PBE0-D3(BJ)": 13.97, "r²SCAN-D4": 14.03, "B2GP-PLYP-D3(BJ)": 13.73, "CCSD(T)": 13.7}, {"member": "e⁻ + SiFCl → SiCl⁺ + F + 2 e⁻", "ωB97M-V": 13.53, "PBE0-D3(BJ)": 13.57, "r²SCAN-D4": 13.73, "B2GP-PLYP-D3(BJ)": 13.55, "CCSD(T)": 13.64}, {"member": "e⁻ + GeFCl → GeCl⁺ + F + 2 e⁻", "ωB97M-V": 12.75, "PBE0-D3(BJ)": 12.72, "r²SCAN-D4": 12.92, "B2GP-PLYP-D3(BJ)": 12.76, "CCSD(T)": 12.82}, {"member": "e⁻ + SnFCl → SnCl⁺ + F + 2 e⁻", "ωB97M-V": 12.23, "PBE0-D3(BJ)": 12.15, "r²SCAN-D4": 12.36, "B2GP-PLYP-D3(BJ)": 12.19, "CCSD(T)": 12.27}, {"member": "e⁻ + PFCl → PCl⁺ + F + 2 e⁻", "ωB97M-V": 13.96, "PBE0-D3(BJ)": 14.02, "r²SCAN-D4": 14.15, "B2GP-PLYP-D3(BJ)": 13.93, "CCSD(T)": 13.96}, {"member": "e⁻ + AsFCl → AsCl⁺ + F + 2 e⁻", "ωB97M-V": 13.25, "PBE0-D3(BJ)": 13.28, "r²SCAN-D4": 13.45, "B2GP-PLYP-D3(BJ)": 13.24, "CCSD(T)": 13.29}, {"member": "e⁻ + SbFCl → SbCl⁺ + F + 2 e⁻", "ωB97M-V": 12.71, "PBE0-D3(BJ)": 12.67, "r²SCAN-D4": 12.86, "B2GP-PLYP-D3(BJ)": 12.67, "CCSD(T)": 12.73}, {"member": "e⁻ + SFCl → SCl⁺ + F + 2 e⁻", "ωB97M-V": 13.17, "PBE0-D3(BJ)": 12.96, "r²SCAN-D4": 12.95, "B2GP-PLYP-D3(BJ)": 12.92, "CCSD(T)": 13.07}], "agreement": {"margin": 0.05, "all methods": {"on_each_member's_sign": {"agree": 26, "disagree": 0}, "on_each_pair's_order": {"agree": 260, "disagree": 29, "too_close_to_tell": 36}}, "PBE0-D3(BJ) against ωB97M-V": {"on_each_member's_sign": {"agree": 26, "disagree": 0}, "on_each_pair's_order": {"agree": 286, "disagree": 9, "too_close_to_tell": 30}, "mean_difference": -0.0596, "mean_absolute_difference_as_percent_of_the_mean_size": 0.7, "mean_absolute_difference_in_changes_between_members_as_percent_of_their_mean_size": 17.3}, "r²SCAN-D4 against ωB97M-V": {"on_each_member's_sign": {"agree": 26, "disagree": 0}, "on_each_pair's_order": {"agree": 278, "disagree": 19, "too_close_to_tell": 28}, "mean_difference": 0.117, "mean_absolute_difference_as_percent_of_the_mean_size": 1.3, "mean_absolute_difference_in_changes_between_members_as_percent_of_their_mean_size": 25.3}, "B2GP-PLYP-D3(BJ) against ωB97M-V": {"on_each_member's_sign": {"agree": 26, "disagree": 0}, "on_each_pair's_order": {"agree": 294, "disagree": 6, "too_close_to_tell": 25}, "mean_difference": -0.0196, "mean_absolute_difference_as_percent_of_the_mean_size": 0.4, "mean_absolute_difference_in_changes_between_members_as_percent_of_their_mean_size": 14.8}, "CCSD(T) against ωB97M-V": {"on_each_member's_sign": {"agree": 26, "disagree": 0}, "on_each_pair's_order": {"agree": 295, "disagree": 9, "too_close_to_tell": 21}, "mean_difference": 0.0692, "mean_absolute_difference_as_percent_of_the_mean_size": 0.8, "mean_absolute_difference_in_changes_between_members_as_percent_of_their_mean_size": 16.5}}}, {"quantity": "the threshold at 0 K of dissociative attachment, with the electron on what remains, in eV", "methods_and_checks": ["A threshold is the least energy that an electron has to bring for the parts at rest, with no barrier or resonance calculated, and a negative one means that the step gives out energy. Single points in PySCF, in a triple-zeta basis with diffuse functions (quadruple zeta for CCSD(T)), on ωB97X-D3(BJ) structures, with a shared spin–orbit shift and, unless the value is vertical, zero-point energy. A member may never have been made. Each ion has the lowest form that any start reached. Other isomers weren't searched for, and may lie lower. Thresholds of attachment aren't checked against measurements."], "members": [{"member": "e⁻ + MgFCl → MgCl⁻ + F", "ωB97M-V": 4.37, "PBE0-D3(BJ)": 4.21, "r²SCAN-D4": 4.47, "B2GP-PLYP-D3(BJ)": 4.43, "CCSD(T)": 4.46}, {"member": "e⁻ + TiFCl → TiCl⁻ + F", "ωB97M-V": 5.22, "PBE0-D3(BJ)": 5.26, "r²SCAN-D4": 5.52, "B2GP-PLYP-D3(BJ)": 5.29, "CCSD(T)": 5.26}, {"member": "e⁻ + ZrFCl → ZrCl⁻ + F", "note": "In the reference determinant of B2GP-PLYP-D3(BJ), ZrCl⁻ is a mixture of spins (⟨S²⟩ is 2.22, against 2.00 for a pure triplet), which makes B2GP-PLYP-D3(BJ) less sure.", "ωB97M-V": 5.7, "PBE0-D3(BJ)": 5.71, "r²SCAN-D4": 5.86, "B2GP-PLYP-D3(BJ)": 5.81, "CCSD(T)": 5.66}, {"member": "e⁻ + HfFCl → HfCl⁻ + F", "note": "In the reference determinant of CCSD(T), HfFCl is a mixture of spins (⟨S²⟩ is 0.48, against 0.00 for a pure singlet), which makes CCSD(T) less sure.", "ωB97M-V": 6.48, "PBE0-D3(BJ)": 6.24, "r²SCAN-D4": 6.39, "B2GP-PLYP-D3(BJ)": 6.49, "CCSD(T)": 6.42}, {"member": "e⁻ + NbFCl → NbCl⁻ + F", "note": "The quartet of NbCl⁻ lies too close to its sextet to be sure of its spin.", "ωB97M-V": 5.42, "PBE0-D3(BJ)": 5.18, "r²SCAN-D4": 5.25, "B2GP-PLYP-D3(BJ)": 5.56, "CCSD(T)": 5.5}, {"member": "e⁻ + TaFCl → TaCl⁻ + F", "note": "The spin–orbit shift, which is only rough for a transition metal's ions, is 0.36 eV for this value. The doublet of TaFCl lies too close to its quartet to be sure of its spin.", "ωB97M-V": 5.32, "PBE0-D3(BJ)": 5.49, "r²SCAN-D4": 5.72, "B2GP-PLYP-D3(BJ)": 5.51, "CCSD(T)": 5.42}, {"member": "e⁻ + MoFCl → MoCl⁻ + F", "note": "The quintet of MoCl⁻ lies too close to its septet to be sure of its spin.", "ωB97M-V": 3.98, "PBE0-D3(BJ)": 3.82, "r²SCAN-D4": 3.95, "B2GP-PLYP-D3(BJ)": 4.02, "CCSD(T)": 3.87}, {"member": "e⁻ + WFCl → WCl⁻ + F", "note": "The methods disagree on the spin of WFCl: the quintet is lower in PBE0-D3(BJ) and r²SCAN-D4, by up to 0.44 eV. The relaxed WFCl is taken as the triplet in every method. The methods disagree on the spin of WFCl: the singlet is lower in r²SCAN-D4, by up to 0.13 eV. The relaxed WFCl is taken as the triplet in every method.", "ωB97M-V": 4.55, "PBE0-D3(BJ)": 4.29, "r²SCAN-D4": 4.38, "B2GP-PLYP-D3(BJ)": 4.6, "CCSD(T)": 4.35}, {"member": "e⁻ + RuFCl → RuCl⁻ + F", "ωB97M-V": 3.48, "PBE0-D3(BJ)": 3.48, "r²SCAN-D4": 3.62, "B2GP-PLYP-D3(BJ)": 3.43, "CCSD(T)": 3.42}, {"member": "e⁻ + CoFCl → CoCl⁻ + F", "ωB97M-V": 3.61, "PBE0-D3(BJ)": 3.56, "r²SCAN-D4": 3.5, "B2GP-PLYP-D3(BJ)": 3.78, "CCSD(T)": 3.74}, {"member": "e⁻ + RhFCl → RhCl⁻ + F", "note": "In ωB97M-V, RhCl⁻ is a mixture of spins (⟨S²⟩ is 1.00, against 0.75 for a pure doublet), and no energy is corrected for that.", "ωB97M-V": 2.41, "PBE0-D3(BJ)": 2.45, "r²SCAN-D4": 2.58, "B2GP-PLYP-D3(BJ)": 2.49, "CCSD(T)": 2.47}, {"member": "e⁻ + IrFCl → IrCl⁻ + F", "note": "The doublet of IrCl⁻ lies too close to its quartet to be sure of its spin.", "ωB97M-V": 2.87, "PBE0-D3(BJ)": 2.76, "r²SCAN-D4": 2.93, "B2GP-PLYP-D3(BJ)": 2.71, "CCSD(T)": 2.69}, {"member": "e⁻ + NiFCl → NiCl⁻ + F", "note": "The methods disagree on the spin of NiCl⁻: the singlet is lower in B2GP-PLYP-D3(BJ), by up to 0.49 eV. The relaxed NiCl⁻ is taken as the triplet in every method.", "ωB97M-V": 3.27, "PBE0-D3(BJ)": 3.24, "r²SCAN-D4": 3.47, "B2GP-PLYP-D3(BJ)": 3.55, "CCSD(T)": 3.48}, {"member": "e⁻ + CuFCl → CuCl⁻ + F", "note": "In r²SCAN-D4, CuFCl slid away from the electronic state that it started in.", "ωB97M-V": 2.03, "PBE0-D3(BJ)": 1.95, "r²SCAN-D4": 2.25, "B2GP-PLYP-D3(BJ)": 1.51, "CCSD(T)": 2.02}, {"member": "e⁻ + ZnFCl → ZnCl⁻ + F", "ωB97M-V": 3.0, "PBE0-D3(BJ)": 2.93, "r²SCAN-D4": 3.07, "B2GP-PLYP-D3(BJ)": 3.02, "CCSD(T)": 3.14}, {"member": "e⁻ + BFCl → BCl⁻ + F", "ωB97M-V": 5.43, "PBE0-D3(BJ)": 5.46, "r²SCAN-D4": 5.58, "B2GP-PLYP-D3(BJ)": 5.54, "CCSD(T)": 5.37}, {"member": "e⁻ + AlFCl → AlCl⁻ + F", "ωB97M-V": 4.42, "PBE0-D3(BJ)": 4.33, "r²SCAN-D4": 4.58, "B2GP-PLYP-D3(BJ)": 4.54, "CCSD(T)": 4.49}, {"member": "e⁻ + GaFCl → GaCl⁻ + F", "ωB97M-V": 2.85, "PBE0-D3(BJ)": 2.78, "r²SCAN-D4": 2.95, "B2GP-PLYP-D3(BJ)": 2.92, "CCSD(T)": 2.88}, {"member": "e⁻ + CFCl → CCl⁻ + F", "ωB97M-V": 3.86, "PBE0-D3(BJ)": 3.62, "r²SCAN-D4": 3.57, "B2GP-PLYP-D3(BJ)": 3.66, "CCSD(T)": 3.75}, {"member": "e⁻ + SiFCl → SiCl⁻ + F", "ωB97M-V": 5.3, "PBE0-D3(BJ)": 4.83, "r²SCAN-D4": 4.88, "B2GP-PLYP-D3(BJ)": 5.11, "CCSD(T)": 5.11}, {"member": "e⁻ + GeFCl → GeCl⁻ + F", "ωB97M-V": 4.21, "PBE0-D3(BJ)": 3.98, "r²SCAN-D4": 4.05, "B2GP-PLYP-D3(BJ)": 4.18, "CCSD(T)": 4.15}, {"member": "e⁻ + SnFCl → SnCl⁻ + F", "ωB97M-V": 3.77, "PBE0-D3(BJ)": 3.58, "r²SCAN-D4": 3.67, "B2GP-PLYP-D3(BJ)": 3.76, "CCSD(T)": 3.75}, {"member": "e⁻ + PFCl → PCl⁻ + F", "ωB97M-V": 3.75, "PBE0-D3(BJ)": 3.67, "r²SCAN-D4": 3.78, "B2GP-PLYP-D3(BJ)": 3.7, "CCSD(T)": 3.65}, {"member": "e⁻ + AsFCl → AsCl⁻ + F", "ωB97M-V": 3.07, "PBE0-D3(BJ)": 3.03, "r²SCAN-D4": 3.16, "B2GP-PLYP-D3(BJ)": 3.09, "CCSD(T)": 3.04}, {"member": "e⁻ + SbFCl → SbCl⁻ + F", "ωB97M-V": 2.8, "PBE0-D3(BJ)": 2.76, "r²SCAN-D4": 2.93, "B2GP-PLYP-D3(BJ)": 2.85, "CCSD(T)": 2.84}, {"member": "e⁻ + SFCl → SCl⁻ + F", "ωB97M-V": 1.11, "PBE0-D3(BJ)": 1.08, "r²SCAN-D4": 1.16, "B2GP-PLYP-D3(BJ)": 1.0, "CCSD(T)": 0.99}], "agreement": {"margin": 0.05, "all methods": {"on_each_member's_sign": {"agree": 26, "disagree": 0}, "on_each_pair's_order": {"agree": 301, "disagree": 16, "too_close_to_tell": 8}}, "PBE0-D3(BJ) against ωB97M-V": {"on_each_member's_sign": {"agree": 26, "disagree": 0}, "on_each_pair's_order": {"agree": 310, "disagree": 3, "too_close_to_tell": 12}, "mean_difference": -0.0996, "mean_absolute_difference_as_percent_of_the_mean_size": 3.1, "mean_absolute_difference_in_changes_between_members_as_percent_of_their_mean_size": 9.9}, "r²SCAN-D4 against ωB97M-V": {"on_each_member's_sign": {"agree": 26, "disagree": 0}, "on_each_pair's_order": {"agree": 306, "disagree": 9, "too_close_to_tell": 10}, "mean_difference": 0.0381, "mean_absolute_difference_as_percent_of_the_mean_size": 4.0, "mean_absolute_difference_in_changes_between_members_as_percent_of_their_mean_size": 14.2}, "B2GP-PLYP-D3(BJ) against ωB97M-V": {"on_each_member's_sign": {"agree": 26, "disagree": 0}, "on_each_pair's_order": {"agree": 309, "disagree": 6, "too_close_to_tell": 10}, "mean_difference": 0.0104, "mean_absolute_difference_as_percent_of_the_mean_size": 2.8, "mean_absolute_difference_in_changes_between_members_as_percent_of_their_mean_size": 11.2}, "CCSD(T) against ωB97M-V": {"on_each_member's_sign": {"agree": 26, "disagree": 0}, "on_each_pair's_order": {"agree": 308, "disagree": 7, "too_close_to_tell": 10}, "mean_difference": -0.0138, "mean_absolute_difference_as_percent_of_the_mean_size": 2.3, "mean_absolute_difference_in_changes_between_members_as_percent_of_their_mean_size": 8.5}}}]}